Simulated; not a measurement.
{"formula": "Sc5WRu6", "space_group": "Cmmm", "property": "Bader charges", "method": {"name": "r²SCAN, with Bader's analysis of the density", "program": "our DFT code", "known_error": "In our tests on over 100 crystals, our DFT code's and VASP's mean charges of an element differed by 0.01 e in the median, and by about 0.3 e at most, in perchlorates, where our DFT code's match a calculation with all the electrons."}, "notes": ["Sites are numbered by element in the order of the structure's list, and are given only where an element's atoms differ by 0.05 e or more.", "A Bader charge is not an oxidation state: in a salt it's usually smaller, and in an alloy it also counts how the atoms share the space.", "Our own script averages the atoms' charges, and gives any maximum of the density on a bond between two like atoms of a non-metal or metalloid to those atoms.", "Electrons between the atoms, as in an electride, count as an atom's unless the density has a maximum there.", "The values leave out spin–orbit coupling."], "values": {"mean_charges_e": {"Sc": 1.5, "W": 0.6, "Ru": -1.35}, "charges_of_unlike_sites_e": {"Ru1": -1.21, "Ru2": -1.42}, "mean_basin_volumes_Å3": {"Sc": 9.8, "W": 15.4, "Ru": 21.2}}, "structure": {"cell": {"a": 4.487, "b": 13.442, "c": 6.359}, "sites": [["Sc", "2a", 0, 0, 0], ["Sc", "4i", 0, 0.3333, 0], ["Sc", "4j", 0, 0.332, 0.5], ["W", "2d", 0, 0, 0.5], ["Ru", "4l", 0, 0.5, 0.2645], ["Ru", "8n", 0, 0.1601, 0.2567]], "relaxed_in": "r²SCAN", "starting_structure": "a calculated one from the Alexandria database"}, "ground_state": {"method": "r²SCAN", "program": "our DFT code", "energy_above_hull_meV_per_atom": 0, "magnetic_order": "none"}, "run_times": {"this_property": ["Our DFT code, r²SCAN single point with Bader charges (12 atoms, 480 k-points): 18 s on 16 vCPUs (AMD EPYC)."]}}